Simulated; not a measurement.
{"material": "I4/mcm Hf₂Si(001) on P4/mmm Sr₂Nb₅O₉(001)", "family": "joints between two conductors", "design": {"substrate": "Sr2Nb5O9", "film": "Hf2Si", "fit": 1}, "method": "One abrupt interface between two stoichiometric slabs in vacuum, at 0 K, with the film strained to the substrate. Indices are on the axes of each space group's standard setting. Each crystal was relaxed beforehand in r²SCAN+rVV10 in VASP. The learned potential PET-MAD ranked its faces and endings, and with D3 chose the arrangement, and but for magnetic metals and some other magnets set the film's thinning and inner displacements and each slab's far face, which DFT holds as they are. r²SCAN+rVV10 in our DFT code (PAW, 480 eV, dipole correction) relaxed up to 6 Å on each side of the interface, and the same atoms of each slab alone, for up to three pairs of endings. The values are those of the pair with the highest work of separation less the cost of its two cuts, which is the potential's less what the bare slabs gain in DFT.", "check_against_measurements": {"summary": "The works were compared with published values for 30 pairs. The 6 pairs of solid elements, whose values rest on estimated surface energies, were 0.27 J/m² off (root mean square), but the 24 of a metal on a carbide, nitride or boride, mostly measured as liquid drops and then raised by 28% (the median by which the solid metals' calculated surface energies exceed their liquids' measured surface tensions), were 1.3 J/m² too high on average, and their differences hardly beat predicting none (1.15 against 1.26 J/m²). The work functions of 41 faces, nearly all of elements, were 0.31 eV off, and 0.11 eV too low on average. Works between other compounds, and the distance, are unchecked. About a fifth of the library was added after this comparison: most of its magnets, ordered alloys and semimetals, every crystal of over 24 atoms, and those with Pr, Nd or a noble gas.", "properties": {"work of separation": {"bar": "missed, with an error in a change of 1.18 J/m², against a bar of 0.45 and 1.44 for predicting no change", "least_change_taken_as_resolved": "1.45 J/m²"}, "contact potential": {"bar": "missed, with an error in a change of 0.41 eV, against a bar of 0.30 and 0.82 for predicting no change", "least_change_taken_as_resolved": "0.45 eV"}}}, "warnings": ["Nothing tests how far the two crystals would react in time, or whether this interface could be grown. Other faces, endings or oxygen contents can give very different values."], "substrate": {"formula": "Sr2Nb5O9", "space_group": "P4/mmm", "lattice_lengths_A": [4.14, 4.14, 12.001], "face": "(001)", "cells_in_the_ending": 1, "outer_planes_before_relaxing": "NbO₂, Nb₂O at 2.1 Å", "on_the_relaxed_bare_face": "each element's outermost atom lies at a depth of 0.0 Å for O, 0.1 Å for Nb and 5.9 Å for Sr", "bare_work_function_eV": 2.95}, "film": {"formula": "Hf2Si", "space_group": "I4/mcm", "lattice_lengths_A": [6.538, 6.538, 5.157], "face": "(001)", "cells_in_the_ending": 1, "outer_planes_before_relaxing": "Hf₄, Si₂ at 1.3 Å, Hf₄ at 2.6 Å", "on_the_relaxed_bare_face": "each element's outermost atom lies at a depth of 0.0 Å for Hf and 1.2 Å for Si", "note": "The lattice lengths are the unstrained crystal's, and the bare levels the strained film's.", "bare_work_function_eV": 4.34}, "fit": "2 cells of Hf₂Si(001) on 5 of Sr₂Nb₅O₉(001), with [1-10] along [120], in 85.7 Å² and 140 atoms; the film is strained by +0.1% and +0.1% in the plane and +0.1% along its normal", "values": {"work_of_separation_J_per_m2": 2.88, "shortest_distance_across_A": 2.17, "contact_potential_eV": 1.39}, "standard_errors": {}, "definitions": {"work_of_separation_J_per_m2": "The energy to part the interface into two relaxed slabs, with the film still strained.", "shortest_distance_across_A": "The shortest distance between an atom of the substrate and one of the film.", "contact_potential_eV": "The film's work function less the substrate's, on the bare faces that join."}, "search": ["the learned potential PET-MAD, with D3's dispersion, relaxed 64 placings of 6 pairs of endings, and has a work of separation of 3.08 J/m² for this one", "Sr₂Nb₅O₉ ends, before relaxing and in one cell of its face, in NbO₂, Nb₂O at 2.1 Å", "Hf₂Si ends, before relaxing and in one cell of its face, in Hf₄, Si₂ at 1.3 Å, Hf₄ at 2.6 Å"], "other_endings": ["in the same DFT with Hf₂Si ending in Si, Hf₄ at 1.3 Å, Si₂ at 2.6 Å (the cut goes through a plane of Si₂, and leaves it partly filled, with Si), which ranks 0.49 J/m² behind: contact potential +1.48 eV and work of separation 2.37 J/m², with a bare work function of 4.43 eV for Hf₂Si and Si–O nearest across (its joined cell's furthest atom, of Si, moved 0.38 Å)", "in the same DFT with Sr₂Nb₅O₉ ending in SrO, NbO₂ at 2.0 Å, which ranks 1.37 J/m² behind: contact potential +2.58 eV and work of separation 1.50 J/m², with a bare work function of 1.76 eV for Sr₂Nb₅O₉ and Hf–O nearest across (its joined cell's furthest atom, of Si, moved 0.48 Å)"], "bonding": "shortest distance across 2.17 Å (Hf–O, the film's atom first); contacts within 1.17 times their covalent radii and 0.7 Å of both atoms' shortest: Hf–O 9.3 per nm² at 2.17–2.19 Å, Hf–Nb 4.7 per nm² at 2.87 Å, Si–Nb 1.2 per nm² at 2.94 Å", "structure": {"cell_A": [[4.14, 8.28, 0.0], [-8.28, 4.14, 0.0], [0.0, 0.0, 38.4]], "symbols": "Sr O Nb O O O Sr O O Nb Nb Nb O Nb O O Sr O Nb O O O Sr O O Nb Nb Nb O Nb O O Sr O Nb O O O Sr O O Nb Nb Nb O Nb O O Sr O Nb O O O Sr O O Nb Nb Nb O Nb O O Sr O Nb O O O Sr O O Nb Nb Nb O Nb O O Si Si Hf Hf Hf Hf Si Si Hf Hf Hf Hf Si Si Hf Hf Hf Hf Si Si Hf Hf Hf Hf Si Si Hf Hf Hf Hf Si Si Hf Hf Hf Hf Si Si Hf Hf Hf Hf Si Si Hf Hf Hf Hf Si Si Hf Hf Hf Hf Si Si Hf Hf Hf Hf", "substrate_atoms": 80, "positions_from_the_learned_potential_A": [[-4.12, 4.14, 7.68], [-2.09, 6.19, 7.34], [-2.07, 6.21, 9.29], [-4.14, 6.21, 9.29], [-2.06, 4.14, 9.29], [-2.08, 6.2, 11.25], [-4.14, 4.14, 11.47], [-4.14, 6.2, 13.21], [-2.07, 4.14, 13.21], [-2.07, 6.21, 13.37], [-4.16, 6.22, 15.35], [-2.08, 4.12, 15.35], [-4.14, 4.15, 15.33], [-2.07, 6.21, 17.62], [-4.14, 6.36, 17.49], [-2.22, 4.13, 17.5], [-4.12, 8.28, 7.68], [-2.09, 10.33, 7.34], [-2.07, 10.35, 9.29], [-4.14, 10.35, 9.29], [-2.06, 8.28, 9.29], [-2.08, 10.34, 11.25], [-4.14, 8.28, 11.47], [-4.14, 10.35, 13.19], [-2.08, 8.28, 13.2], [-2.07, 10.35, 13.36], [-4.14, 10.34, 15.33], [-2.06, 8.29, 15.35], [-4.13, 8.28, 15.33], [-2.05, 10.34, 17.34], [-4.16, 10.3, 17.48], [-1.92, 8.28, 17.49], [-8.26, 4.14, 7.68], [-6.24, 6.19, 7.34], [-6.21, 6.21, 9.29], [-0.0, 2.07, 9.29], [-6.2, 4.14, 9.29], [-6.22, 6.2, 11.25], [-8.28, 4.14, 11.47], [-0.0, 2.06, 13.19], [-6.22, 4.14, 13.19], [-6.21, 6.21, 13.36], [-0.0, 2.07, 15.33], [-6.21, 4.14, 15.33], [-4.14, 12.42, 15.38], [-6.2, 6.22, 17.34], [0.02, 2.11, 17.48], [-6.17, 4.12, 17.48], [0.02, 4.14, 7.68], [2.05, 6.19, 7.34], [2.07, 6.21, 9.29], [-0.0, 6.21, 9.29], [-6.2, 8.28, 9.29], [2.06, 6.2, 11.25], [0.01, 4.14, 11.47], [-0.0, 6.21, 13.2], [2.07, 4.14, 13.12], [2.07, 6.21, 13.36], [0.02, 6.2, 15.35], [-6.21, 8.27, 15.28], [-0.01, 4.13, 15.34], [2.06, 6.19, 17.34], [0.01, 6.05, 17.5], [-6.21, 8.28, 17.3], [0.02, 8.28, 7.68], [-2.09, 2.05, 7.34], [-2.07, 2.07, 9.29], [-0.0, 10.35, 9.29], [2.08, 8.28, 9.29], [-2.08, 2.06, 11.25], [0.01, 8.28, 11.47], [-0.0, 10.35, 13.12], [2.07, 8.28, 13.19], [-2.07, 2.07, 13.36], [-0.0, 10.35, 15.27], [2.07, 8.27, 15.33], [0.0, 8.27, 15.33], [-2.08, 2.08, 17.34], [0.0, 10.35, 17.3], [2.02, 8.3, 17.47], [-2.06, 6.21, 31.06], [-6.2, 8.28, 31.06], [-2.41, 3.79, 29.92], [-1.72, 8.62, 29.92], [0.35, 5.85, 29.92], [-4.48, 6.56, 29.92], [-6.2, 8.27, 28.61], [-2.07, 6.21, 28.61], [-0.25, 7.88, 27.34], [-3.88, 4.52, 27.34], [-3.75, 8.02, 27.33], [-0.38, 4.39, 27.34], [-2.07, 6.2, 26.03], [-6.2, 8.27, 26.03], [-2.32, 3.74, 24.74], [-1.8, 8.66, 24.74], [0.39, 5.94, 24.74], [-4.52, 6.47, 24.74], [-6.2, 8.27, 23.43], [-2.06, 6.2, 23.46], [-0.24, 7.87, 22.17], [-3.89, 4.54, 22.17], [-3.73, 8.03, 22.17], [-0.4, 4.38, 22.17], [-2.06, 6.21, 20.84], [-6.2, 8.27, 20.84], [-2.41, 3.84, 19.63], [-1.72, 8.57, 19.63], [0.3, 5.86, 19.63], [-4.43, 6.55, 19.63], [-4.13, 12.42, 31.06], [0.01, 10.35, 31.06], [-4.48, 10.0, 29.92], [0.35, 2.41, 29.92], [-5.86, 3.78, 29.92], [1.73, 8.63, 29.92], [0.01, 10.34, 28.61], [-4.14, 12.42, 28.61], [-6.46, 5.81, 27.34], [2.33, 6.59, 27.34], [-1.68, 1.81, 27.33], [-2.45, 10.6, 27.34], [-4.14, 12.41, 26.03], [0.01, 10.34, 26.03], [-4.39, 9.96, 24.74], [0.27, 2.45, 24.74], [-5.82, 3.87, 24.74], [1.69, 8.54, 24.74], [0.01, 10.34, 23.44], [-4.13, 12.41, 23.46], [-6.47, 5.82, 22.18], [2.34, 6.59, 22.18], [-1.68, 1.8, 22.19], [-2.45, 10.61, 22.18], [-4.13, 12.42, 20.85], [0.01, 10.35, 20.84], [-4.34, 10.01, 19.61], [0.21, 2.4, 19.62], [-5.87, 3.93, 19.61], [1.74, 8.48, 19.61]], "relaxed_positions_A": [[-4.12, 4.14, 7.68], [-2.09, 6.19, 7.34], [-2.07, 6.21, 9.29], [-4.14, 6.21, 9.29], [-2.06, 4.14, 9.29], [-2.08, 6.2, 11.25], [-4.14, 4.14, 11.47], [-4.13, 6.21, 13.2], [-2.07, 4.15, 13.2], [-2.07, 6.21, 13.36], [-4.13, 6.21, 15.36], [-2.07, 4.15, 15.36], [-4.14, 4.15, 15.33], [-2.07, 6.21, 17.73], [-4.15, 6.32, 17.5], [-2.19, 4.13, 17.5], [-4.12, 8.28, 7.68], [-2.09, 10.33, 7.34], [-2.07, 10.35, 9.29], [-4.14, 10.35, 9.29], [-2.06, 8.28, 9.29], [-2.08, 10.34, 11.25], [-4.14, 8.28, 11.47], [-4.14, 10.35, 13.2], [-2.07, 8.27, 13.2], [-2.07, 10.34, 13.35], [-4.13, 10.34, 15.33], [-2.07, 8.27, 15.36], [-4.13, 8.28, 15.33], [-2.06, 10.35, 17.33], [-4.16, 10.3, 17.46], [-1.95, 8.28, 17.5], [-8.26, 4.14, 7.68], [-6.24, 6.19, 7.34], [-6.21, 6.21, 9.29], [-0.0, 2.07, 9.29], [-6.2, 4.14, 9.29], [-6.22, 6.2, 11.25], [-8.28, 4.14, 11.47], [-0.0, 2.07, 13.2], [-6.21, 4.14, 13.2], [-6.21, 6.21, 13.35], [-0.01, 2.07, 15.33], [-6.21, 4.15, 15.33], [-4.14, 12.42, 15.35], [-6.21, 6.21, 17.33], [0.02, 2.12, 17.46], [-6.16, 4.12, 17.46], [0.02, 4.14, 7.68], [2.05, 6.19, 7.34], [2.07, 6.21, 9.29], [-0.0, 6.21, 9.29], [-6.2, 8.28, 9.29], [2.06, 6.2, 11.25], [0.01, 4.14, 11.47], [-0.01, 6.21, 13.2], [2.07, 4.14, 13.13], [2.06, 6.2, 13.35], [-0.01, 6.2, 15.36], [-6.21, 8.28, 15.27], [-0.01, 4.14, 15.33], [2.07, 6.2, 17.33], [0.01, 6.09, 17.5], [-6.21, 8.28, 17.3], [0.02, 8.28, 7.68], [-2.09, 2.05, 7.34], [-2.07, 2.07, 9.29], [-0.0, 10.35, 9.29], [2.08, 8.28, 9.29], [-2.08, 2.06, 11.25], [0.01, 8.28, 11.47], [-0.0, 10.35, 13.13], [2.07, 8.28, 13.19], [-2.08, 2.07, 13.35], [-0.0, 10.35, 15.27], [2.06, 8.27, 15.33], [-0.0, 8.27, 15.33], [-2.08, 2.07, 17.33], [-0.0, 10.35, 17.3], [2.02, 8.3, 17.46], [-2.07, 6.21, 31.07], [-6.21, 8.28, 31.07], [-2.42, 3.8, 29.93], [-1.72, 8.62, 29.94], [0.34, 5.86, 29.93], [-4.48, 6.56, 29.94], [-6.21, 8.28, 28.63], [-2.07, 6.21, 28.62], [-0.25, 7.89, 27.35], [-3.89, 4.53, 27.35], [-3.75, 8.02, 27.35], [-0.39, 4.39, 27.35], [-2.07, 6.21, 26.04], [-6.21, 8.28, 26.04], [-2.33, 3.75, 24.75], [-1.81, 8.66, 24.75], [0.39, 5.95, 24.75], [-4.53, 6.47, 24.75], [-6.21, 8.28, 23.47], [-2.07, 6.21, 23.5], [-0.27, 7.87, 22.14], [-3.87, 4.55, 22.14], [-3.73, 8.01, 22.14], [-0.41, 4.41, 22.14], [-2.07, 6.21, 20.67], [-6.21, 8.28, 20.83], [-2.39, 3.77, 19.63], [-1.75, 8.65, 19.63], [0.37, 5.89, 19.63], [-4.51, 6.52, 19.63], [-4.14, 12.42, 31.07], [0.0, 10.35, 31.07], [-4.49, 10.01, 29.93], [0.35, 2.41, 29.94], [-5.87, 3.79, 29.93], [1.73, 8.63, 29.94], [0.0, 10.35, 28.63], [-4.14, 12.42, 28.62], [-6.46, 5.82, 27.35], [2.32, 6.6, 27.35], [-1.68, 1.81, 27.35], [-2.46, 10.6, 27.35], [-4.14, 12.42, 26.04], [0.0, 10.35, 26.04], [-4.4, 9.96, 24.75], [0.26, 2.45, 24.75], [-5.82, 3.88, 24.75], [1.68, 8.54, 24.75], [0.0, 10.35, 23.47], [-4.14, 12.42, 23.5], [-6.47, 5.83, 22.21], [2.33, 6.59, 22.21], [-1.69, 1.81, 22.21], [-2.45, 10.61, 22.21], [-4.14, 12.42, 20.92], [0.0, 10.35, 20.83], [-4.36, 10.06, 19.63], [0.22, 2.35, 19.63], [-5.92, 3.92, 19.62], [1.78, 8.5, 19.63]], "largest_force_eV_per_A": 0.054}, "run_times": ["structure search with the learned potential PET-MAD and D3 (140 atoms): 553 s on 16 vCPUs (AMD EPYC).", "r²SCAN+rVV10 relaxation of a slab in our DFT code, 4 runs (80 to 140 atoms): 293 to 3,155 s each on 16 vCPUs (AMD EPYC).", "r²SCAN+rVV10 single point of a slab in our DFT code, 5 runs (60 to 140 atoms): 56 to 676 s each on 16 vCPUs (AMD EPYC, Intel Xeon).", "r²SCAN+rVV10 relaxation of a slab in our DFT code, 3 runs (60 to 140 atoms): 127 to 278 s each on 16 vCPUs (AMD EPYC, Intel Xeon).", "r²SCAN+rVV10 single point of a slab in our DFT code, 2 runs (80 to 140 atoms): 281 to 4,550 s each on 16 vCPUs (AMD EPYC)."]}